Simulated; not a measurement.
{"formula": "Sr3In3Ga", "space_group": "C2/m", "property": "relaxed structure and formation energy", "method": {"name": "r²SCAN", "program": "dft", "known_error": "On alloys and other crystals with few anions or none in our tests, it missed measured formation enthalpies by 0.05 eV per atom and volumes by 1.5% on average. Its competing phases and elements may have used any of our builds. Put on one zero, their energies agreed within 0.13 meV per atom in nine of ten, but about one magnetic run in fifty ended in another state."}, "notes": ["A learned potential took the relaxation's first steps, and DFT finished it. No distortion of lower symmetry was looked for, except any that an order of spins or orbitals brings, so the crystal may be unstable against one.", "The hull is built from a list of measured and predicted phases of these elements, in the same method. Most of those were relaxed by a learned potential and then loosely by DFT, which in a few left the potential's cell as it was.", "The states at the Fermi level are averaged over about 0.1 eV.", "A label such as Sr1 counts that element's sites, in the structure's order.", "The formation energy is relative to fcc Sr (ferromagnetic in r²SCAN, unlike the real metal; the moments lower that metal by about 8 meV per Sr atom), tetragonal In and α-Ga.", "Our list of phases has no other structure of this formula, so none was compared."], "values": {"formation_energy_eV_per_atom": -0.556, "energy_above_hull_meV_per_atom": 29, "cohesive_energy_eV_per_atom": 2.76, "band_gap_eV": 0.0, "states_at_fermi_level_per_eV_per_atom": 0.39, "unenhanced_sommerfeld_coefficient_mJ_per_K2_per_mol_of_atoms": 0.91, "density_g_per_cm3": 5.01, "volume_Å3_per_atom": 32.03, "magnetic_order": "none", "dimensions_of_bonding": 3, "is_polar": false, "nearest_neighbours_Å": {"In–Ga": 2.79, "In–In": 3.06, "Sr–Ga": 3.41, "Sr–In": 3.45}, "neighbours": {"Sr1": "3 Ga (2 at 3.41 and 1 at 3.66 Å), 7 In at 3.45 to 3.72 Å and 4 Sr (1 at 3.95, 2 at 4.23 and 1 at 4.27 Å) [1 more Ga at 4.15 Å]", "Sr2": "7 In (4 at 3.49, 1 at 3.50 and 2 at 3.53 Å) and 6 Sr at 4.28 to 4.34 Å", "Sr3": "2 Ga at 3.41 Å, 6 In at 3.48 to 3.58 Å and 6 Sr at 4.23 to 4.32 Å", "In1": "3 Ga (2 at 2.79 and 1 at 2.88 Å), 6 Sr at 3.46 to 3.72 Å and 2 In at 3.59 Å", "In2": "2 In at 3.06 and 3.07 Å (108° apart) and 7 Sr (4 at 3.49, 1 at 3.50 and 2 at 3.53 Å)", "In3": "1 Ga at 2.84 Å, 1 In at 3.06 Å (Ga–In–In 110°) and 7 Sr at 3.45 to 3.56 Å", "Ga": "4 In (2 at 2.79, 1 at 2.84 and 1 at 2.88 Å) and 5 Sr (4 at 3.41 and 1 at 3.66 Å)"}, "lowest_mixture_of_other_formulas": [{"formula": "SrIn", "space_group": "Fdd2", "share_of_atoms": 0.571, "formation_energy_eV_per_atom": -0.564, "structure_is_from": "the Materials Project"}, {"formula": "SrGa2", "space_group": "P6/mmm", "share_of_atoms": 0.214, "formation_energy_eV_per_atom": -0.602, "structure_is_from": "the Materials Project"}, {"formula": "SrIn2", "space_group": "P6_3/mmc", "share_of_atoms": 0.214, "formation_energy_eV_per_atom": -0.621, "structure_is_from": "the Materials Project"}], "energy_above_that_mixture_meV_per_atom": 29}, "structure": {"cell": {"a": 12.361, "b": 4.585, "c": 16.688, "beta": 108.5}, "sites": [["Sr", "4i", 0.019, 0, 0.3868], ["Sr", "4i", 0.1104, 0, 0.9215], ["Sr", "4i", 0.2411, 0, 0.2365], ["In", "4i", 0.335, 0, 0.4626], ["In", "4i", 0.3934, 0, 0.9217], ["In", "4i", 0.4717, 0, 0.7652], ["Ga", "4i", 0.2784, 0, 0.6171]], "relaxed_in": "r²SCAN", "before_relaxation": {"source": "a calculated one from the Alexandria database", "space_group": "C2/m", "cell": {"a": 12.289, "b": 4.695, "c": 16.711, "beta": 109.17}, "sites": [["Sr", "4i", 0.0242, 0, 0.3854], ["Sr", "4i", 0.108, 0, 0.9213], ["Sr", "4i", 0.2437, 0, 0.2348], ["In", "4i", 0.3473, 0, 0.4636], ["In", "4i", 0.3904, 0, 0.9223], ["In", "4i", 0.4692, 0, 0.7647], ["Ga", "4i", 0.2699, 0, 0.614]]}}, "notes_on_the_results": {"notes": ["No moments survive from a start with parallel spins."]}, "run_times": {"relaxation_and_ground_state": ["The learned potential PET-MAD, first guess at the structure, which DFT may not use (14 atoms): 15 s on 4 vCPUs (AMD EPYC).", "r²SCAN single point (14 atoms, 25 k-points, spin-polarised): 26 s on 4 vCPUs (AMD EPYC).", "r²SCAN single point, 3 runs (14 atoms): from 10 s (96 k-points, light settings) to 14 s (225 k-points) on 16 vCPUs (AMD EPYC), summing to 35 s.", "r²SCAN relaxation, 2 runs (14 atoms): 28 s (108 k-points, 8 steps) and 33 s (225 k-points, 6 steps) on 16 vCPUs (AMD EPYC).", "r²SCAN single point with band energies (14 atoms, 120 k-points, bands at 168 k-points): 33 s on 16 vCPUs (AMD EPYC).", "Together these used 37 vCPU-minutes."]}}